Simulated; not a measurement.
{"formula": "C16H12N4O4Zn", "space_group": "C2/c", "property": "orbital make-up of the electronic states", "method": {"name": "r²SCAN+rVV10, with Löwdin's projections of the states", "program": "our DFT code", "known_error": "In our tests on 61 crystals, our DFT code and VASP agreed within 0.05 eV on a centre and 1 point on a share nine times in ten, but another choice of orbitals often changes a share by 10 to 60% of itself, and typically moves a centre by 0.1 eV, or by 0.3 for an early metal's d and 0.7 for a metal's p."}, "notes": ["Our DFT code projects the states on free atoms' orbitals, made orthogonal by Löwdin's method, and our own script averages over energy, so counts and shares are approximate.", "A shell's centre is the mean energy of the middle 80% of its filled states, over all its element's atoms, and its marks are the means around their 10% and 90% points. Its count includes its share of the bonds, so a formally empty shell has one too.", "In our tests against measurement (in arXiv:1505.05245 and arXiv:2007.11150), r²SCAN put the d states of Zn and Cd 1.6 to 3.2 eV too high.", "Energies are from the valence-band top, and states are counted down to −12 eV, or −17 for Zn 3d. A shell may have gaps between its marks, so its centre is a mean and needn't be a level. Weight in a distant band can pull a mark far out, and the centre too.", "The shares of the highest filled and the lowest empty state are means over any states that are degenerate with them. Those within 0.3 eV can differ, since a flatter band nearby can outweigh that state.", "The rest of the states lies in shells that aren't named, such as most elements' outer s, or in no orbital, as between the atoms. Most metals' empty p shells aren't projected on, so their neighbours' counts and shares take in part of that weight.", "The remaining notes are on the crystal's structure and ground state.", "The gap in r²SCAN+rVV10 is typically 20 to 30% too narrow, by our tests."], "caution": "Some of these results are doubtful; see the notes after them.", "values": {"filled_shells": {"Zn 3d": {"electrons_per_atom": 9.9, "centre_eV": -4.44, "lower_mark_eV": -5.7, "upper_mark_eV": -2.4}, "C 2p": {"electrons_per_atom": 2.7, "centre_eV": -4.95, "lower_mark_eV": -9.8, "upper_mark_eV": -0.7}, "O 2p": {"electrons_per_atom": 4.8, "centre_eV": -2.81, "lower_mark_eV": -6.7, "upper_mark_eV": -0.4}, "N 2p": {"electrons_per_atom": 3.5, "centre_eV": -5.38, "lower_mark_eV": -10.5, "upper_mark_eV": -1.6}, "H 1s": {"electrons_per_atom": 0.7, "centre_eV": -6.27, "lower_mark_eV": -9.9, "upper_mark_eV": -3.6}}, "shares_within_0.3_eV_of_the_valence_band_top_percent": {"C 2p": 49, "O 2p": 44, "N 2p": 5, "Zn 3d": 1, "the rest": 1}, "shares_within_0.3_eV_of_the_conduction_band_bottom_percent": {"C 2p": 69, "O 2p": 24, "N 2p": 2, "H 1s": 1, "the rest": 4}, "shares_of_the_highest_filled_state_percent": {"C 2p": 81, "O 2p": 9, "N 2p": 9, "the rest": 1}, "shares_of_the_lowest_empty_state_percent": {"C 2p": 70, "O 2p": 22, "N 2p": 3, "H 1s": 1, "the rest": 4}}, "structure": {"cell": {"a": 13.107, "b": 19.012, "c": 7.08, "beta": 123.94}, "sites": [["Zn", "4e", 0, 0.1933, 0.25], ["C", "8f", 0.0109, 0.4266, 0.0145], ["C", "8f", 0.0702, 0.08, 0.5952], ["C", "8f", 0.1047, 0.4574, 0.6088], ["C", "8f", 0.1144, 0.4696, 0.1215], ["C", "8f", 0.1516, 0.2215, 0.1113], ["C", "8f", 0.1646, 0.0368, 0.7425], ["C", "8f", 0.2056, 0.2629, 0.0091], ["C", "8f", 0.2312, 0.1172, 0.6106], ["O", "8f", 0.0784, 0.256, 0.1458], ["O", "8f", 0.1773, 0.1585, 0.159], ["N", "8f", 0.1126, 0.1295, 0.5126], ["N", "8f", 0.2333, 0.4388, 0.2478], ["H", "8f", 0.0244, 0.0802, 0.9578], ["H", "8f", 0.0205, 0.3698, 0.0251], ["H", "8f", 0.1693, -0.0081, 0.8397], ["H", "8f", 0.1861, 0.4245, 0.6995], ["H", "8f", 0.1712, 0.3157, 0.9495], ["H", "8f", 0.2076, 0.3541, 0.4175]], "relaxed_in": "r²SCAN+rVV10", "starting_structure": "a measured one from the Crystallography Open Database"}, "ground_state": {"method": "r²SCAN+rVV10", "program": "our DFT code", "energy_above_hull_meV_per_atom": 222, "magnetic_order": "none"}, "notes_on_the_results": {"notes": ["What a shell has below the lowest energy that is counted, as in the 2s bands of N, O and F, is left out, so its count can be short. That limit may run through a band here, so the marks and centres of N 2p may depend on it.", "The remaining notes are on the crystal's structure and ground state.", "Its volume ends 5% smaller than in the measured structure from which it began."]}, "run_times": {"this_property": ["Our DFT code, r²SCAN+rVV10 single point with density of states (74 atoms, 4×4×4 k-mesh, 9×9×9 k-mesh for the density of states): 8.6 min on 16 vCPUs (AMD EPYC)."]}}